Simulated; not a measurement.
{"formula": "CoAuGe2", "space_group": "R-3m", "property": "optical response and colour of a metal", "method": {"name": "r²SCAN", "program": "dft", "known_error": "In our tests on 21 metals, its reflectance near 633 nm missed the measured one by 4 percentage points in the median, but by 19 to 28 in copper, TiN and AuAl₂, and in an earlier test by 38 in VN."}, "notes": ["The spectrum is that of independent particles, without local fields or spin–orbit coupling. The free electrons' damping isn't calculated, but taken as 0.1 eV. The transitions between bands are smeared by 0.1 eV, and their lifetimes, which would smooth peaks and dips, are left out.", "A reflectance is a flat surface's at normal incidence, and the colour is that of its mirror reflection in daylight. They and ε are means over polarisations. The film is free-standing and has that mean ε, and the sunlight is AM1.5G. The sphere is far smaller than the wavelength, and a value for a range is a mean over photon energy.", "r²SCAN puts the filled d bands of Au too high, so any transitions from them begin too low, in a true metal by some tenths of an eV. These are the figures of the magnetic order that is given, and can change much with that order. The plasma energy and colour can be far off if the moments are false.", "The lowest plasmon is taken as the first energy at which ε₁ rises through zero with an ε₂ under 2, or under 5 if that zero is sharp. The strongest peak of energy loss can lie far higher. Over 8 eV ε₁ often grazes zero, so the plasmon can be many eV wide, and another zero could have counted. Its energy hasn't been tested against measurement.", "The remaining notes are on the crystal's structure and ground state.", "r²SCAN puts the magnetic metals Cr, Fe and Co too low in energy beside many of their compounds, so one that has been made can seem unstable, most of all where that element is among its competing phases.", "r²SCAN can give a metal moments that are too large, or that the real one lacks, and can choose the wrong order."], "values": {"unscreened_plasma_energy_of_free_electrons_eV": 3.66, "least_unscreened_plasma_energy_over_polarisations_eV": 1.16, "polarisation_of_plasmon_and_onset": "across c", "lowest_plasmon_eV": 13.07, "interband_onset_eV": null, "reflectance_percent": {"450 nm": 54, "550 nm": 53, "633 nm": 51, "650 nm": 52}, "permittivity_at_633_nm": {"ε1": 11, "ε2": 18}, "interband_ε2": {"0.5 eV": 53, "0.75 eV": 38, "1 eV": 21, "1.25 eV": 23, "1.5 eV": 21, "2 eV": 18, "3 eV": 21, "5 eV": 11}, "colour_CIELAB": {"L*": 78, "a*": -1, "b*": -1, "C*": 2}, "sunlight_absorbed_by_an_opaque_piece_percent": 44, "daylight_through_a_10_nm_film_percent": 18, "width_of_hyperbolic_range_eV": 0.0, "absorption_of_a_small_sphere_in_water_um2_per_um3": {"400 to 700 nm": 11, "700 to 1350 nm": 4.8}, "mean_interband_ε2_from_800_to_2500_nm": 29}, "structure": {"cell": {"a": 2.974, "c": 25.179}, "sites": [["Co", "3a", 0, 0, 0], ["Au", "3b", 0, 0, 0.5], ["Ge", "6c", 0, 0, 0.4008]], "relaxed_in": "r²SCAN", "starting_structure": "a calculated one from the Alexandria database"}, "ground_state": {"method": "r²SCAN", "program": "dft", "energy_above_hull_meV_per_atom": 144, "magnetic_order": "antiferromagnetic"}, "notes_on_the_results": {"notes": ["The free electrons' plasma energy is 3.66 eV (4.4 across c and 1.2 along c). The plasmon is given for light polarised across c, where the crystal conducts best. That polarisation's ε₁ first rises through zero at 1.28 eV, but with an ε₂ of 25 that is too damped to count as a plasmon. The lowest zero that is sharp, or has little loss, is the plasmon at 13.07 eV.", "Up to 8 eV, the mean ε₂ of the transitions between bands has a local peak of 28 at 2.4 eV. For light polarised across c, the ε₂ of the transitions between bands is already over 1 at 0.3 eV, the lowest energy that is looked at, so no onset is given. A clear window, in which it stays under 1 just above the plasmon, is looked for only where the plasmon lies under 5 eV.", "The absorption of a small sphere of it in water has no strong, clear peak between 0.5 and 5 eV, but rises to 48 μm² per μm³ by 5 eV. The sphere's plasmon needs ε₁ near −3.5 and a small ε₂.", "From 0.3 eV, the lowest energy that is looked at, to 1.27 eV, ε₁ is negative for one polarisation and positive for another, and that is the widest of several such stretches. But to count as hyperbolic it has to be larger in size than ε₂ in both, and no such range is 0.05 eV wide. Within that stretch it comes nearest at 0.40 eV, where ε is −106 + 107i across c and 37 + 35i along c."]}, "run_times": {"this_property": ["r²SCAN single point with independent-particle optics (8 atoms, 1,728 k-points, 114 bands, k·p interpolation between the k-points, spin-polarised): 1.7 min on 16 vCPUs (AMD EPYC)."]}}